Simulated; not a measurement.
{"formula": "KSn(CO3)(PO4)", "space_group": "P2_1", "property": "electric field gradients and quadrupole couplings", "method": {"name": "r²SCAN", "program": "dft", "known_error": "In our tests on 74 crystals, 83 quadrupole couplings of various elements lay typically 10% from the measured ones, and within 25% four times in five, though small ones can be far off."}, "notes": ["The gradients are for atoms at rest. Vzz is the tensor's principal value of largest size. A coupling is the size of eQVzz/h, for the isotope's tabulated quadrupole moment Q (Stone, IAEA, INDC(NDS)-0833, 2021). A site's number counts its element's sites in the structure's order.", "Spin–orbit coupling is left out, which can move the gradients at and beside Sn. In our tests it moved some heavy elements' by next to nothing, and Bi's in Bi₂Se₃ by over half.", "The remaining notes are on the crystal's structure and ground state.", "The gap in r²SCAN is typically 20 to 30% too narrow, by our tests."], "structure": {"cell": {"a": 5.067, "b": 6.489, "c": 9.588, "beta": 98.51}, "sites": [["K", "2a", 0.0811, 0, 0.1416], ["Sn", "2a", 0.2704, 0.9092, 0.6555], ["C", "2a", 0.4623, 0.9008, 0.9128], ["P", "2a", 0.303, 0.4069, 0.5675], ["O", "2a", 0.1193, 0.4046, 0.4257], ["O", "2a", 0.2016, 0.9014, 0.866], ["O", "2a", 0.2544, 0.5941, 0.6571], ["O", "2a", 0.2578, 0.2216, 0.6594], ["O", "2a", 0.3936, 0.3968, 0.192], ["O", "2a", 0.4071, 0.9092, 0.4656], ["O", "2a", 0.4425, 0.4038, 0.9617]], "relaxed_in": "r²SCAN", "starting_structure": "a calculated one from the Alexandria database"}, "values": {"sites": {"K": {"Vzz_1e21_V_per_m2": -2.49, "asymmetry": 0.76, "Vzz_axis": "towards a neighbouring O", "isotope": "39K", "quadrupole_coupling_size_MHz": 3.63, "highest_NQR_line_MHz": 1.98}, "Sn": {"Vzz_1e21_V_per_m2": -6.03, "asymmetry": 0.4}, "C": {"Vzz_1e21_V_per_m2": 2.71, "asymmetry": 0.68}, "P": {"Vzz_1e21_V_per_m2": -0.73, "asymmetry": 0.43}, "O1": {"Vzz_1e21_V_per_m2": 11.5, "asymmetry": 0.3, "isotope": "17O", "quadrupole_coupling_size_MHz": 7.12, "highest_NQR_line_MHz": 2.1}, "O2": {"Vzz_1e21_V_per_m2": 11.7, "asymmetry": 0.11, "isotope": "17O", "quadrupole_coupling_size_MHz": 7.24, "highest_NQR_line_MHz": 2.17}, "O3": {"Vzz_1e21_V_per_m2": 11.1, "asymmetry": 0.26, "isotope": "17O", "quadrupole_coupling_size_MHz": 6.86, "highest_NQR_line_MHz": 2.03}, "O4": {"Vzz_1e21_V_per_m2": 11.3, "asymmetry": 0.29, "isotope": "17O", "quadrupole_coupling_size_MHz": 6.98, "highest_NQR_line_MHz": 2.06}, "O5": {"Vzz_1e21_V_per_m2": 11.8, "asymmetry": 0.15, "isotope": "17O", "quadrupole_coupling_size_MHz": 7.29, "highest_NQR_line_MHz": 2.18}, "O6": {"Vzz_1e21_V_per_m2": 10.7, "asymmetry": 0.5, "isotope": "17O", "quadrupole_coupling_size_MHz": 6.62, "highest_NQR_line_MHz": 1.9}, "O7": {"Vzz_1e21_V_per_m2": -12.7, "asymmetry": 0.61, "isotope": "17O", "quadrupole_coupling_size_MHz": 7.86, "highest_NQR_line_MHz": 2.22}}}, "ground_state": {"method": "r²SCAN", "program": "dft", "energy_above_hull_meV_per_atom": 15, "magnetic_order": "none"}, "run_times": {"this_property": ["r²SCAN single point with electric field gradients (22 atoms, 126 k-points): 14 s on 16 vCPUs (Intel Xeon)."]}}